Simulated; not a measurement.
{"formula": "LaMg3Pt", "space_group": "P2_1/m", "property": "plasma frequency and Fermi velocity", "method": {"name": "r²SCAN", "program": "The DFT code and BoltzTraP2 26.3.1", "known_error": "In our tests on 28 metals, its plasma frequencies missed the measured ones by 13% in the median and were mostly too high, most of all in the magnets Fe and FeSn, at 1.7 and 2.6 times the measured."}, "notes": ["BoltzTraP2 interpolated the bands from 1859 irreducible k-points. The sums over the Fermi surface are at 300 K, without spin–orbit coupling. The plasma frequency is Drude's, unscreened. All electrons are taken to have one mean free path λ, which isn't calculated. Correlations that make electrons heavier are left out."], "structure": {"cell": {"a": 5.671, "b": 6.007, "c": 7.449, "beta": 110.41}, "sites": [["La", "2e", 0.09, 0.25, 0.3852], ["Mg", "2e", 0.0409, 0.25, 0.8869], ["Mg", "4f", 0.4801, 0.5047, 0.2023], ["Pt", "2e", 0.6749, 0.25, 0.53]], "relaxed_in": "r²SCAN", "starting_structure": "a calculated one from the Alexandria database"}, "values": {"plasma_frequency_eV": 3.44, "rms_fermi_velocity_1e5_m_per_s": 4.8, "resistivity_times_mean_free_path_1e-16_ohm_m2": 21.5, "lowest_plasma_frequency_eV": 2.84, "highest_plasma_frequency_eV": 4.0, "resistivity_times_mean_free_path_along_best_axis_1e-16_ohm_m2": 17.0, "resistivity_times_mean_free_path_along_worst_axis_1e-16_ohm_m2": 30.6}, "ground_state": {"method": "r²SCAN", "program": "dft", "energy_above_hull_meV_per_atom": 56, "magnetic_order": "none"}, "notes_on_the_results": {"notes": ["The plasma frequency is 4.00 eV at 6° from c, 3.39 along b and 2.84 at 6° from the normal to the bc plane, with a root mean square of 3.44. On their own k-mesh, these sums have 0.47 states per eV and atom at the Fermi level.", "The resistivity times λ is 17.0 × 10⁻¹⁶ Ω m² at 3° from c, 20.9 along b and 30.6 at 3° from the normal to the bc plane, with a harmonic mean of 21.5."]}, "run_times": {"this_property": ["r²SCAN single point with band energies, 8 runs (10 atoms, 200 k-points): from 12 s (bands at 104 k-points) to 31 s (bands at 929 k-points) on 16 vCPUs (AMD EPYC), summing to 2.8 min.", "BoltzTraP2, band interpolation and Boltzmann transport, 4 runs (10 atoms, 6 bands): from 4 s (104 irreducible k-points) to 23 s (1,859 irreducible k-points) on 4 vCPUs (AMD EPYC), summing to 36 s.", "Together these used 47 vCPU-minutes."]}}